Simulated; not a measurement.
{"title": "HF breaking the Si–O back bond of (*O)₂SiF₂, with a second HF as the proton's relay, on α-quartz SiO₂(0001) with 9.7 F per nm²", "sort": "cleavage of a back bond", "process": "chemical etching, by neutral molecules or atoms in a vacuum, with no ions, light or solvent", "equation": "(*O)₂SiF₂ + HF(g) + HF(g) → (*O)SiF₃ + *OH + HF(g)", "notation": "A star marks an atom that is bound to the rest of the solid, a dot a dangling bond, and (g) one molecule or atom in the gas.", "surface": "α-quartz SiO₂(0001) with 9.7 F per nm².", "molecules": ["HF, hydrogen fluoride"], "series": [{"series": "A molecule breaks one of a surface atom's bonds (the etchant: HF; the surface: α-quartz SiO₂(0001) with 9.7 F per nm²; the site: 1; the bond: to *O (a back bond); the atom's end groups: F₂; the atom's bonds to the solid: 2)", "what_changes": "the proton's relay", "here": "HF"}, {"series": "A molecule breaks one of a surface atom's bonds (the etchant: HF; the proton's relay: HF; the atom's end groups: F₂; the atom's bonds to the solid: 2; the kind of bond: one to the solid)", "what_changes": "the surface and its site", "here": "α-quartz SiO₂(0001) with 9.7 F per nm²; site 1; (*O)₂SiF₂; bond to *O (a back bond)"}, {"series": "A molecule breaks one of a surface atom's bonds (the etchant: HF; the proton's relay: HF; the surface: α-quartz SiO₂(0001) with 9.7 F per nm²; the site: 1; the atom's end groups at first: F₂; the kind of bond: one to the solid; the earlier steps' gas: HF)", "what_changes": "the number of earlier steps on that atom", "here": "0, (*O)₂SiF₂, bond to *O (a back bond)"}], "method": {"slab": "The slab was cut from the bulk crystal, with five planes of Si. Its lowest layers are held at the bulk's places, and their cut bonds are capped with OH. Its top was annealed with the learned potential PET-MAD-S 1.6, and r²SCAN+rVV10 then chose among several forms. For this record DFT relaxed all but the 56 held atoms of the slab's 133 (Si₃₅H₁₄O₇₀F₁₄), in a periodic cell of 12.88 by 12.88 Å at 120° (1.44 nm²) that is 25 Å high. The cell's sides and the held atoms' places were set beforehand, with our DFT code, another plane-wave PAW code.", "dft": "Plane-wave PAW DFT in VASP 6.6.1, with a cutoff of 500 eV, the Γ point alone, Gaussian smearing of 0.01 eV and a dipole correction. Each gas is one molecule in a box, at the same cutoff. The PAW datasets are VASP's F_GW_new, H_GW, O_GW_new and Si, whose projectors are applied in real space on slabs. Structures were converged on r²SCAN+rVV10's own forces, to 0.03 eV/Å unless a doubt says otherwise, by our optimiser, in which a learned potential only chooses the next point. Each energy is then a single point from a fresh start, with its total moment held at a whole number. Where a closed shell on a slab had orbitals that polarise easily, or a narrow gap, a start with opposed moments was tried too, and a triplet if that won, if the gap was narrow or, in r²SCAN+rVV10, if one atom had filled and empty levels close together. A molecule with a small gap was tried at other total moments. Other methods began from r²SCAN+rVV10's moments, and on a slab kept an open shell's total. The lowest state is given, and that search can miss a lower one. The values in HSE06-D3(BJ), rev-vdW-DF2 and RPBE are such single points on r²SCAN+rVV10's structures, and not those methods' own minima or saddles. RPBE has no dispersion term, so can put a state that dispersion binds, as it does a large adsorbed molecule, far too high. Short launches in RPBE start each run, seed its spins, and print the charges of r²SCAN+rVV10's orbitals, which they then hold still. Their energies and forces, of which VASP can warn, aren't used. HSE06's exact exchange is on VASP's coarser grid (PRECFOCK = Fast), which by an estimate puts about 1% of such cases off by 0.02 to 0.05 eV, or over 10% of a small value.", "search": "Paths were searched with the potential PET-MAD (PET-MAD-S 1.6, learned from r²SCAN without spin), with D3(BJ) added. From 2 choices of reacting atoms it relaxed 156 poses with the bonds half made, tried to climb from 6 of them to saddles, and drove the bonds from 16 other starts, and found 22 paths, repeats included. 4 of the lowest paths were then tried in DFT. The record gives one that runs downhill from the gas if there is one, and otherwise the lowest, preferring those without side reactions. Each saddle has a negative curvature in DFT, and was followed down on both sides. A lower path, or another reaction altogether, may exist. Any barrier between the gas and the path's start wasn't searched for in DFT. Beside those counts, a second search from 24 new starts, with another learned potential, offered DFT two further paths. The path that is given came from it. The lowest product was also sought by a second search, from new starts. Adsorbed forms were then sought again, by 234 relaxations on PET-MAD, this time also keeping those in which a proton passes to a base. DFT relaxed none of the new forms.", "clusters": "A value “on a cluster” is the slab's in HSE06-D3(BJ), plus the named method's less HSE06-D3(BJ)'s on H6F4O2Si2, which is cut from each structure around the reacting atoms, with H on its 4 cut bonds. A gas is its own cluster. Those runs are PySCF's, all-electron and scalar-relativistic (X2C), with density fitting and no counterpoise correction. The functionals are in x2c-TZVPPall with added diffuse functions, and the VV10 and rVV10 terms are evaluated on densities that were converged without them. CCSD(T) is on restricted Hartree–Fock orbitals in x2c-TZVPPall, with a frozen core, and without the empty natural orbitals that MP2 and HSE06 hardly fill. MP2 adds those orbitals and the step to x2c-QZVPPall with diffuse functions, without extrapolating. Whatever the cluster leaves out, such as most of a molecule's binding by dispersion, stays the hybrid's. As a test of the cut, the change from r²SCAN+rVV10 to HSE06-D3(BJ) in the barrier differs by 0.06 eV between cluster and slab, or 7% of that value. In six steps of deposition, ωB97M-V's values on a cluster lay a mean 0.07 eV (6%) from its values on the whole slab in our DFT code, mostly binding more, and 0.19 eV (25%) for one adsorption.", "zero_point_terms": "They are harmonic, from the vibrations of 10 atoms at and around the reacting bonds, with all the others held. DFT's are from central differences of 0.03 Å, which soften the turning of an X–H, so that a free H₂'s or HF's reads up to about 200i cm⁻¹. "}, "known_errors": ["Where 17 saddles from the same search were set against experiments, mostly for small molecules on silicon and metals, r²SCAN+rVV10's energy from the gas was off by 0.38 eV on average (70% of their mean size), and too low in 16. Against seven measured activation energies of eliminations from silanes, halodisilanes and germanes in the gas, r²SCAN+rVV10 with zero-point terms was off by 0.18 eV on average (8%), and missed our mark on the changes between like reactions (0.28 eV off, or about 100% of their mean size). On those molecules ωB97M-V (7%) and CCSD(T) (5%) met our marks. The highest step of one atom's removal didn't predict the measured activation energies of eight whole etches of Si and SiO₂, and missed our mark. Three of those, all by halogens or their atoms, had a stage for which no path to a stable product was found, and the other five were off by 0.8 eV on average (about 80%). These checks, and any counts of repeated searches, are from calculations in our DFT code, another code. The quickest 26 of 28 steps that were searched afresh in both codes had the same sort of outcome, though in one a search found only a part of the path. Their r²SCAN+rVV10 barriers and other energies differed by a mean 0.018 eV (under 2%), and by at most 0.05 eV but for two reaction energies (0.13 and 0.28 eV), whose searches probably found different products. The other 2 weren't compared.", "In a random 44 steps with a whole barrier, a harder search from another seed moved that by a mean 0.04 eV (3%), and lowered no highest saddle by over 0.05 eV, but in two it found only a barrier 0.3 or 0.5 eV (5 or 48%) higher. Of eight with a partial or stray path, it lowered one by 1.05 eV (75% of those barriers' mean). Of 11 with no barrier, it gave a saddle in one. ", "Energies are electronic ones, extrapolated to no smearing, with no zero-point, thermal or entropy terms and no spin–orbit coupling. They hold for this slab and coverage, and the slab's size wasn't varied for this case.", "A lower adsorbed form may still lie nearby. "], "reacting_bonds": {"mechanism_searched": "The reacting Si atom gains F, and the O atom from which it parts gains H. The proton goes by way of a second HF, which takes it and gives up one of its own.", "site_and_mechanism": "by a relay", "bonds_to_form": ["Si85–F134", "F136–H135", "O78–H137"], "bonds_to_break": ["F134–H135", "F136–H137", "Si85–O78"]}, "outcome": "Two saddles were found on the path.", "values": [{"quantity": "barrier", "definition": "The energy of saddle 1 less that of the path's start. It's the path's largest rise from a minimum to a later saddle.", "eV": {"r²SCAN+rVV10": 0.87, "CCSD(T) on a cluster": 1.26, "HSE06-D3(BJ)": 1.08, "rev-vdW-DF2": 0.89, "RPBE": 1.36, "ωB97M-V on a cluster": 1.14}, "agreement": "The slab's 3 methods with dispersion span 0.21 eV, or 24% of r²SCAN+rVV10's value.", "zero_point_term_to_add_eV": {"r²SCAN+rVV10": -0.06}}, {"quantity": "saddle's energy from the gas", "definition": "The energy of saddle 1 less that of the reactants apart. It's negative where the saddle lies below the gas's level.", "eV": {"r²SCAN+rVV10": 0.24, "CCSD(T) on a cluster": 0.79, "HSE06-D3(BJ)": 0.58, "rev-vdW-DF2": 0.38, "RPBE": 1.25, "ωB97M-V on a cluster": 0.62}, "agreement": "The slab's 3 methods with dispersion agree on the sign, and span 0.34 eV, or 142% of r²SCAN+rVV10's value. RPBE, without dispersion, has the same sign as r²SCAN+rVV10.", "zero_point_term_to_add_eV": {"r²SCAN+rVV10": 0.08}}, {"quantity": "reverse barrier", "definition": "The energy of saddle 1 less that of the path's end. It's the largest such rise on the way back from the path's end.", "eV": {"r²SCAN+rVV10": 0.71, "CCSD(T) on a cluster": 0.99, "HSE06-D3(BJ)": 0.8, "rev-vdW-DF2": 0.64, "RPBE": 0.97, "ωB97M-V on a cluster": 0.88}, "agreement": "The slab's 3 methods with dispersion span 0.16 eV, or 23% of r²SCAN+rVV10's value.", "zero_point_term_to_add_eV": {"r²SCAN+rVV10": -0.09}}, {"quantity": "adsorption energy", "definition": "The energy of the path's start less that of the reactants apart. It's negative where the gas binds, before it reacts. Only places near the reacting sites were searched.", "eV": {"r²SCAN+rVV10": -0.64, "CCSD(T) on a cluster": -0.47, "HSE06-D3(BJ)": -0.5, "rev-vdW-DF2": -0.5, "RPBE": -0.12, "ωB97M-V on a cluster": -0.52}, "agreement": "The slab's 3 methods with dispersion agree on the sign, and span 0.14 eV, or 22% of r²SCAN+rVV10's value. RPBE, without dispersion, has the same sign as r²SCAN+rVV10.", "zero_point_term_to_add_eV": {"r²SCAN+rVV10": 0.14}}, {"quantity": "reaction energy", "definition": "The energy of the products apart less that of the reactants apart. It's negative where the step releases energy. The surface after was relaxed from this path's end, and may not be in its lowest form.", "eV": {"r²SCAN+rVV10": -0.11, "CCSD(T) on a cluster": 0.03, "HSE06-D3(BJ)": 0.03, "rev-vdW-DF2": 0.0, "RPBE": 0.28, "ωB97M-V on a cluster": -0.01}, "agreement": "The slab's 3 methods with dispersion lie on both sides of zero, and span 0.14 eV, or 127% of r²SCAN+rVV10's value. RPBE, without dispersion, has the opposite sign to r²SCAN+rVV10.", "zero_point_term_to_add_eV": {"r²SCAN+rVV10": 0.09}}, {"quantity": "reaction energy to the lowest product found", "definition": "The same equation's energy, to the lowest product of a separate search over sites and conformers, which a learned potential proposed and DFT relaxed. No path to that product was calculated. This case's series take this value. Its route or site: by a relay. In it O77 is bonded to H137 and Si70; Si85 is bonded to F120, F133, F134 and O78; F134 is bonded to Si85; H137 is bonded to O77.", "eV": {"r²SCAN+rVV10": -0.44, "HSE06-D3(BJ)": -0.28, "rev-vdW-DF2": -0.32, "RPBE": -0.08}, "agreement": "The slab's 3 methods with dispersion agree on the sign, and span 0.16 eV, or 36% of r²SCAN+rVV10's value. RPBE, without dispersion, has the same sign as r²SCAN+rVV10."}, {"quantity": "reaction energy before anything leaves", "definition": "The energy of the path's end less that of the reactants apart.", "eV": {"r²SCAN+rVV10": -0.47, "CCSD(T) on a cluster": -0.2, "HSE06-D3(BJ)": -0.21, "rev-vdW-DF2": -0.26, "RPBE": 0.27, "ωB97M-V on a cluster": -0.26}, "agreement": "The slab's 3 methods with dispersion agree on the sign, and span 0.26 eV, or 55% of r²SCAN+rVV10's value. RPBE, without dispersion, has the opposite sign to r²SCAN+rVV10.", "zero_point_term_to_add_eV": {"r²SCAN+rVV10": 0.17}}, {"quantity": "desorption energy of what leaves", "definition": "The energy of the products apart less that of the path's end. It includes the surface's relaxation afterwards, and no barrier to it was searched for. In r²SCAN+rVV10 its surface after the step lies 0.32 eV above the lowest product found, so a better way to the gas may need up to that much less.", "eV": {"r²SCAN+rVV10": 0.36, "CCSD(T) on a cluster": 0.23, "HSE06-D3(BJ)": 0.25, "rev-vdW-DF2": 0.26, "RPBE": 0.01, "ωB97M-V on a cluster": 0.25}, "agreement": "The slab's 3 methods with dispersion agree on the sign, and span 0.11 eV, or 31% of r²SCAN+rVV10's value.", "zero_point_term_to_add_eV": {"r²SCAN+rVV10": -0.08}}], "rate_constants": {"about": "log₁₀ of rates in s⁻¹ over one saddle at one site, by harmonic transition-state theory. Each takes its method's energies, and r²SCAN+rVV10's quantum vibrations of the atoms that the zero-point terms cover, with those under 50 cm⁻¹ raised to that. The spread is that of the methods with dispersion. It isn't the whole error, since tunnelling, other paths, anharmonic motion and the other atoms' entropy are left out. None is given where a barrier is too low for the theory, or from a molecule that the method binds by under 3kT. They haven't been checked against measurements, and aren't rates of growth or etching.", "tables": [{"of": "From the path's start over saddle 1. The molecule can desorb instead, so this doesn't rank gases by how readily they react.", "rates": [{"celsius": 25, "log10_per_second": {"r²SCAN+rVV10": -2.8, "CCSD(T) on a cluster": -9.4, "HSE06-D3(BJ)": -6.3, "rev-vdW-DF2": -3.0, "RPBE": null, "ωB97M-V on a cluster": -7.3}, "spread_in_decades": 6.6}, {"celsius": 250, "log10_per_second": {"r²SCAN+rVV10": 2.6, "CCSD(T) on a cluster": -1.1, "HSE06-D3(BJ)": 0.6, "rev-vdW-DF2": 2.5, "RPBE": null, "ωB97M-V on a cluster": 0.1}, "spread_in_decades": 3.7}, {"celsius": 600, "log10_per_second": {"r²SCAN+rVV10": 5.4, "CCSD(T) on a cluster": 3.2, "HSE06-D3(BJ)": 4.2, "rev-vdW-DF2": 5.4, "RPBE": null, "ωB97M-V on a cluster": 3.9}, "spread_in_decades": 2.2}]}, {"of": "Backwards from the path's end over saddle 1. The molecule can desorb instead, so this doesn't rank gases by how readily they react.", "rates": [{"celsius": 25, "log10_per_second": {"r²SCAN+rVV10": 1.2, "CCSD(T) on a cluster": -3.6, "HSE06-D3(BJ)": -0.3, "rev-vdW-DF2": 2.4, "RPBE": null, "ωB97M-V on a cluster": -1.7}, "spread_in_decades": 6.0}, {"celsius": 250, "log10_per_second": {"r²SCAN+rVV10": 5.4, "CCSD(T) on a cluster": 2.6, "HSE06-D3(BJ)": 4.5, "rev-vdW-DF2": 6.0, "RPBE": null, "ωB97M-V on a cluster": 3.7}, "spread_in_decades": 3.4}, {"celsius": 600, "log10_per_second": {"r²SCAN+rVV10": 7.5, "CCSD(T) on a cluster": null, "HSE06-D3(BJ)": null, "rev-vdW-DF2": null, "RPBE": null, "ωB97M-V on a cluster": null}}]}]}, "states": {"about": "All of these are r²SCAN+rVV10's, unless a key names another method. An atom's number is its place in the cell, and a bonded neighbour is any atom within about 1.3 times the sum of the covalent radii, which at a saddle can be a mere contact. Energies count from the surface before the step, with any arriving gas far away. An imaginary wavenumber is from DFT's curvature along a direction that the optimiser's model gave, so its size is roughly a lower limit. Stiff vibrations are the harmonic ones above 1300 cm⁻¹, of the atoms around the reacting bonds alone. A slab's gap and edges are those of the whole thin slab at its k-points, surface states and underside included, so they aren't the material's own. Where a molecule has no bound empty level, its LUMO is a state of its box. The dipole is the whole cell's, and is positive where its positive end is on top. Bader's charges are from VASP's smooth valence density, in basins that critic2 found, and in tests lay up to 0.23 e from those of our DFT code (about 6% of Si's, and 10% of H's). ", "in_order": [{"state": "the surface before the step", "is": "a minimum", "lengths_Å": {"Si85–O78": 1.6}, "bonded_neighbours_Å": {"O78": "Si85 1.60, Si66 1.61", "Si85": "F120 1.56, F133 1.57, O78 1.60, O77 1.61"}, "bader_charges_e": {"O78": -1.62, "Si85": 3.27}, "gap_eV": {"r²SCAN+rVV10": 6.57, "HSE06-D3(BJ)": 7.75}, "band_edges_from_the_vacuum_eV": {"r²SCAN+rVV10": {"highest_filled": -9.36, "lowest_empty": -2.79}, "HSE06-D3(BJ)": {"highest_filled": -10.33, "lowest_empty": -2.58}}, "dipole_e_Å": -0.83, "angles_deg": {"Si85–O78–Si66": 142}}, {"state": "the first arriving gas", "is": "a molecule of HF", "lengths_Å": {"F134–H135": 0.92}, "stiff_vibrations_per_cm": [4055], "bonded_neighbours_Å": {"F134": "H135 0.92", "H135": "F134 0.92"}, "bader_charges_e": {"F134": -0.77, "H135": 0.77}, "homo_lumo_gap_eV": {"r²SCAN+rVV10": 9.72, "HSE06-D3(BJ)": 10.73}}, {"state": "the second arriving gas", "is": "a molecule of HF", "lengths_Å": {"F136–H137": 0.92}, "stiff_vibrations_per_cm": [4055], "bonded_neighbours_Å": {"F136": "H137 0.92", "H137": "F136 0.92"}, "bader_charges_e": {"F136": -0.77, "H137": 0.77}, "homo_lumo_gap_eV": {"r²SCAN+rVV10": 9.72, "HSE06-D3(BJ)": 10.73}}, {"state": "the path's start", "is": "a minimum", "energy_eV": -0.64, "lengths_Å": {"Si85–F134": 2.91, "F136–H135": 1.67, "O78–H137": 3.56, "F134–H135": 0.94, "F136–H137": 0.93, "Si85–O78": 1.6}, "stiff_vibrations_per_cm": [3658, 3824], "bonded_neighbours_Å": {"O78": "Si85 1.60, Si66 1.61", "Si85": "F133 1.57, F120 1.57, O78 1.60, O77 1.62", "F134": "H135 0.94", "H135": "F134 0.94", "F136": "H137 0.93", "H137": "F136 0.93"}, "bader_charges_e": {"O78": -1.62, "Si85": 3.28, "F134": -0.79, "H135": 0.77, "F136": -0.78, "H137": 0.8, "sum over the atoms from the gas": 0.0}, "gap_eV": {"r²SCAN+rVV10": 6.57, "HSE06-D3(BJ)": 7.75}, "dipole_e_Å": -0.95}, {"state": "saddle 1", "is": "a saddle", "energy_eV": 0.24, "lengths_Å": {"Si85–F134": 1.83, "F136–H135": 1.12, "O78–H137": 1.17, "F134–H135": 1.17, "F136–H137": 1.19, "Si85–O78": 1.74}, "angles_deg": {"H135–F134–Si85": 113, "O78–Si85–F134": 85, "F134–H135–F136": 154, "H137–F136–H135": 84, "F136–H137–O78": 165, "Si85–O78–H137": 107}, "imaginary_wavenumber_per_cm": 602, "stiff_vibrations_per_cm": [1425, 1754, 2070], "bonded_neighbours_Å": {"O78": "H137 1.17, Si66 1.68, Si85 1.74", "Si85": "F120 1.58, F133 1.60, F134 1.83, O77 1.68, O78 1.74", "F134": "H135 1.17, Si85 1.83", "H135": "F136 1.12, F134 1.17", "F136": "H135 1.12, H137 1.19", "H137": "O78 1.17, F136 1.19"}, "bader_charges_e": {"O78": -1.56, "Si85": 3.29, "F134": -0.8, "H135": 0.75, "F136": -0.73, "H137": 0.69}, "gap_eV": {"r²SCAN+rVV10": 6.54, "HSE06-D3(BJ)": 7.72}, "dipole_e_Å": -0.81}, {"state": "intermediate 1", "is": "a minimum", "energy_eV": 0.12, "lengths_Å": {"Si85–F134": 1.69, "F136–H135": 0.96, "O78–H137": 1.01, "F134–H135": 1.53, "F136–H137": 1.56, "Si85–O78": 1.82}}, {"state": "saddle 2", "is": "a saddle", "energy_eV": 0.2, "lengths_Å": {"Si85–F134": 1.67, "F136–H135": 0.95, "O78–H137": 1.0, "F134–H135": 1.52, "F136–H137": 1.6, "Si85–O78": 1.86}, "angles_deg": {"H135–F134–Si85": 131, "O78–Si85–F134": 83, "F134–H135–F136": 143, "H137–F136–H135": 83, "F136–H137–O78": 169, "Si85–O78–H137": 107}, "stiff_vibrations_per_cm": [1488, 3028, 3433], "bonded_neighbours_Å": {"O78": "H137 1.00, Si66 1.70, Si85 1.86", "Si85": "F133 1.59, F120 1.60, F134 1.67, O77 1.69, O78 1.86", "F134": "Si85 1.67", "H135": "F136 0.95", "F136": "H135 0.95", "H137": "O78 1.00"}, "bader_charges_e": {"O78": -1.53, "Si85": 3.29, "F134": -0.83, "H135": 0.79, "F136": -0.79, "H137": 0.7}, "gap_eV": {"r²SCAN+rVV10": 6.46, "HSE06-D3(BJ)": 7.66}, "dipole_e_Å": -0.81}, {"state": "the path's end", "is": "a minimum", "energy_eV": -0.47, "lengths_Å": {"Si85–F134": 1.58, "F136–H135": 0.93, "O78–H137": 0.97, "F134–H135": 1.85, "F136–H137": 1.8, "Si85–O78": 2.77}, "stiff_vibrations_per_cm": [3600, 3857], "bonded_neighbours_Å": {"O78": "H137 0.97, Si66 1.61", "Si85": "F133 1.57, F120 1.57, F134 1.58, O77 1.61", "F134": "Si85 1.58", "H135": "F136 0.93", "F136": "H135 0.93", "H137": "O78 0.97"}, "bader_charges_e": {"O78": -1.49, "Si85": 3.28, "F134": -0.83, "H135": 0.79, "F136": -0.78, "H137": 0.69}, "gap_eV": {"r²SCAN+rVV10": 6.47, "HSE06-D3(BJ)": 7.64}, "dipole_e_Å": -0.68}, {"state": "the surface after the step", "is": "a minimum", "lengths_Å": {"Si85–F134": 1.56, "O78–H137": 0.96, "Si85–O78": 2.72}, "stiff_vibrations_per_cm": [3760], "bonded_neighbours_Å": {"O78": "H137 0.96, Si66 1.61", "Si85": "F134 1.56, F120 1.57, F133 1.58, O77 1.62", "F134": "Si85 1.56", "H137": "O78 0.96"}, "bader_charges_e": {"O78": -1.47, "Si85": 3.28, "F134": -0.82, "H137": 0.69}, "gap_eV": {"r²SCAN+rVV10": 6.56, "HSE06-D3(BJ)": 7.74}, "band_edges_from_the_vacuum_eV": {"r²SCAN+rVV10": {"highest_filled": -9.41, "lowest_empty": -2.85}, "HSE06-D3(BJ)": {"highest_filled": -10.37, "lowest_empty": -2.63}}, "dipole_e_Å": -0.87}, {"state": "the leaving gas", "is": "a molecule of HF", "lengths_Å": {"F136–H135": 0.92}, "stiff_vibrations_per_cm": [4060], "bonded_neighbours_Å": {"H135": "F136 0.92", "F136": "H135 0.92"}, "bader_charges_e": {"H135": 0.77, "F136": -0.77}, "homo_lumo_gap_eV": {"r²SCAN+rVV10": 9.72, "HSE06-D3(BJ)": 10.73}}]}, "structures": {"about": "Positions in Å of the reacting groups and the atoms that hold them, with the vacuum along +z. The minima and saddles are r²SCAN+rVV10's. The slab is periodic in its plane, so two bonded atoms may be printed a cell apart.", "the path's start": "Si66 -2.33 12.12 12.48; O77 -5.02 10.06 13.08; O78 -2.72 11.11 13.66; Si85 -3.93 10.24 14.26; F120 -4.65 10.96 15.45; F133 -3.41 8.83 14.72; F134 -2.06 10.86 16.40; H135 -2.49 11.57 16.85; F136 -3.40 12.92 17.20; H137 -3.83 13.11 16.40", "saddle 1": "Si66 -2.36 12.09 12.55; O77 -4.88 10.11 12.98; O78 -2.82 11.17 13.88; Si85 -4.02 10.04 14.41; F120 -5.14 10.67 15.34; F133 -3.69 8.48 14.33; F134 -3.01 9.92 15.94; H135 -2.47 10.93 16.20; F136 -2.06 11.94 15.96; H137 -2.38 11.68 14.85", "saddle 2": "Si66 -2.36 12.07 12.54; O77 -4.85 10.09 12.96; O78 -2.83 11.10 13.86; Si85 -4.27 10.15 14.54; F120 -5.71 10.49 15.15; F133 -3.73 8.65 14.65; F134 -3.63 10.61 16.02; H135 -2.26 11.17 16.38; F136 -1.45 11.52 16.01; H137 -2.20 11.27 14.62", "the path's end": "Si66 -2.31 12.10 12.49; O77 -5.19 9.88 13.41; O78 -2.60 11.00 13.63; Si85 -4.67 9.71 14.92; F120 -5.72 8.97 15.82; F133 -3.35 8.89 15.04; F134 -4.51 11.12 15.63; H135 -2.91 11.78 16.28; F136 -2.00 11.62 16.19; H137 -2.13 11.07 14.48"}, "notes_on_the_results": {"doubts": ["Its highest filled level lies at its back."]}, "run_times": ["search for the lowest product with the learned potential PET-MAD and D3(BJ), 2 runs (135 to 137 atoms): 502 to 626 s each on 16 vCPUs (AMD EPYC).", "search for the step's paths with the learned potential PET-MAD and D3(BJ) (137 atoms): 3,022 s on 16 vCPUs (AMD EPYC).", "starts for a second search with the learned potential PET-MAD and D3(BJ) (137 atoms): 309 s on 8 vCPUs (Intel Xeon).", "searches for saddles and their ends with a learned potential, and not DFT (137 atoms): 78 s on one shared H100.", "single points on a second search's paths with the learned potential PET-MAD and D3(BJ) (137 atoms): 213 s on 4 vCPUs (AMD EPYC).", "first guesses at the step's saddles with the learned potential PET-MAD and D3(BJ) (135 atoms): 544 s on 16 vCPUs (AMD EPYC).", "relaxations with a learned potential, and not DFT (135 atoms): 24 s on one shared H100.", "checks of the proposed structures with the learned potential PET-MAD and D3(BJ) (135 atoms): 19 s on 8 vCPUs (AMD EPYC).", "search for adsorbed complexes with the learned potential PET-MAD and D3(BJ), 2 runs (137 atoms): 578 to 625 s each on 16 vCPUs (Intel Xeon).", "single points of a molecule or a capped cluster in HSE06-D3(BJ), ωB97M-V, r²SCAN+rVV10, in a triple-zeta basis, in PySCF, 8 runs (2 to 14 atoms): 10 to 116 s each on 8 vCPUs (AMD EPYC).", "CCSD(T) of a molecule or a capped cluster in a triple-zeta basis, with MP2 in a quadruple-zeta one, in PySCF, 3 runs (2 to 10 atoms): 7 to 114 s each on 8 vCPUs (AMD EPYC).", "CCSD(T) of a molecule or a capped cluster in a triple-zeta basis, with MP2 in a quadruple-zeta one, in PySCF, 5 runs (12 to 14 atoms): 181 to 467 s each on 16 vCPUs (AMD EPYC, Intel Xeon)."]}